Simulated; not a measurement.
{"formula": "Ge3N4", "space_group": "P6_3/m", "property": "orbital make-up of the electronic states", "method": {"name": "r²SCAN, with Löwdin's projections of the states", "program": "our DFT code", "known_error": "In our tests on 61 crystals, our DFT code and VASP agreed within 0.05 eV on a centre and 1 point on a share nine times in ten, but another choice of orbitals often changes a share by 10 to 60% of itself, and typically moves a centre by 0.1 eV, or by 0.3 for an early metal's d and 0.7 for a metal's p."}, "notes": ["Our DFT code projects the states on free atoms' orbitals, made orthogonal by Löwdin's method, and our own script averages over energy, so counts and shares are approximate.", "A shell's centre is the mean energy of the middle 80% of its filled states, over all its element's atoms, and its marks are the means around their 10% and 90% points. Its count includes its share of the bonds, so a formally empty shell has one too.", "What a shell has below the lowest energy that is counted, as in the 2s bands of N, O and F, is left out, so its count can be short.", "Energies are from the valence-band top, and states are counted down to −12 eV, or −17 for Ge 4s. A shell may have gaps between its marks, so its centre is a mean and needn't be a level. Weight in a distant band can pull a mark far out, and the centre too.", "The shares of the highest filled and the lowest empty state are means over any states that are degenerate with them. Those within 0.3 eV can differ, since a flatter band nearby can outweigh that state.", "The remaining notes are on the crystal's structure and ground state.", "The gap in r²SCAN is typically 20 to 30% too narrow, by our tests."], "caution": "Some of these results are doubtful; see the notes after them.", "values": {"filled_shells": {"Ge 4s": {"electrons_per_atom": 0.8, "centre_eV": -10.02, "lower_mark_eV": -16.3, "upper_mark_eV": -5.8}, "Ge 4p": {"electrons_per_atom": 1.2, "centre_eV": -4.83, "lower_mark_eV": -7.6, "upper_mark_eV": -2.5}, "N 2p": {"electrons_per_atom": 4.4, "centre_eV": -3.51, "lower_mark_eV": -7.9, "upper_mark_eV": -0.8}}, "shares_within_0.3_eV_of_the_valence_band_top_percent": {"N 2p": 96, "Ge 4p": 2, "the rest": 2}, "shares_within_0.3_eV_of_the_conduction_band_bottom_percent": {"Ge 4s": 53, "N 2p": 4, "Ge 4p": 1, "the rest": 41}, "shares_of_the_highest_filled_state_percent": {"N 2p": 97, "Ge 4p": 1, "the rest": 2}, "shares_of_the_lowest_empty_state_percent": {"Ge 4s": 56, "the rest": 44}}, "structure": {"cell": {"a": 8.043, "c": 3.08}, "sites": [["Ge", "6h", 0.1713, 0.4063, 0.25], ["N", "2c", "1/3", "2/3", 0.25], ["N", "6h", 0.3306, 0.3028, 0.25]], "relaxed_in": "r²SCAN", "starting_structure": "a calculated one from the Materials Project"}, "ground_state": {"method": "r²SCAN", "program": "our DFT code", "energy_above_hull_meV_per_atom": 0, "magnetic_order": "none"}, "notes_on_the_results": {"notes": ["The rest of the states lies in shells that aren't named, such as most elements' outer s, or in no orbital, as between the atoms. At the conduction-band bottom it is so large that the named shells are a poor description."]}, "run_times": {"this_property": ["Our DFT code, r²SCAN single point with density of states (14 atoms, 128 k-points, 1,152-point k-mesh for the density of states): 8 s on 16 vCPUs (AMD EPYC)."]}}